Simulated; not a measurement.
{"formula": "BiRhCl6", "space_group": "C2", "property": "orbital make-up of the electronic states", "method": {"name": "r²SCAN+rVV10, with Löwdin's projections of the states", "program": "our DFT code", "known_error": "In our tests on 61 crystals, our DFT code and VASP agreed within 0.05 eV on a centre and 1 point on a share nine times in ten, but another choice of orbitals often changes a share by 10 to 60% of itself, and typically moves a centre by 0.1 eV, or by 0.3 for an early metal's d and 0.7 for a metal's p."}, "notes": ["Our DFT code projects the states on free atoms' orbitals, made orthogonal by Löwdin's method, and our own script averages over energy, so counts and shares are approximate.", "A shell's centre is the mean energy of the middle 80% of its filled states, over all its element's atoms, and its marks are the means around their 10% and 90% points. Its count includes its share of the bonds, so a formally empty shell has one too.", "Energies are from the valence-band top, and states are counted down to −12 eV, or −17 for Bi 6s, Bi 6p and Cl 3p. A shell may have gaps between its marks, so its centre is a mean and needn't be a level. Weight in a distant band can pull a mark far out, and the centre too.", "The shares of the highest filled and the lowest empty state are means over any states that are degenerate with them. Those within 0.3 eV can differ, since a flatter band nearby can outweigh that state.", "The rest of the states lies in shells that aren't named, such as most elements' outer s, or in no orbital, as between the atoms. Most metals' empty p shells aren't projected on, so their neighbours' counts and shares take in part of that weight.", "These states are calculated without spin–orbit coupling, which would split Bi 6p.", "The remaining notes are on the crystal's structure and ground state.", "In our tests on compounds of Rh, Ir, Pd, Pt or Au with oxygen or a halogen, the gap in r²SCAN+rVV10 was typically 30 to 50% narrower than HSE06's, which may itself be too wide."], "values": {"filled_shells": {"Bi 6s": {"electrons_per_atom": 2.0, "centre_eV": -9.63, "lower_mark_eV": -13.3, "upper_mark_eV": -2.1}, "Bi 6p": {"electrons_per_atom": 1.8, "centre_eV": null, "lower_mark_eV": null, "upper_mark_eV": -2.3}, "Rh 4d": {"electrons_per_atom": 7.6, "centre_eV": -2.38, "lower_mark_eV": -4.8, "upper_mark_eV": -0.3}, "Cl 3p": {"electrons_per_atom": 5.3, "centre_eV": -2.89, "lower_mark_eV": -4.8, "upper_mark_eV": -1.2}}, "shares_within_0.3_eV_of_the_valence_band_top_percent": {"Cl 3p": 51, "Rh 4d": 43, "Bi 6s": 6, "the rest": 1}, "shares_within_0.3_eV_of_the_conduction_band_bottom_percent": {"Rh 4d": 50, "Cl 3p": 39, "Bi 6p": 5, "the rest": 6}, "shares_of_the_highest_filled_state_percent": {"Cl 3p": 54, "Rh 4d": 38, "Bi 6s": 7}, "shares_of_the_lowest_empty_state_percent": {"Rh 4d": 52, "Cl 3p": 36, "Bi 6p": 6, "the rest": 6}}, "structure": {"cell": {"a": 6.492, "b": 11.28, "c": 6.155, "beta": 110.61}, "sites": [["Bi", "2a", 0, 0, 0], ["Rh", "2a", 0, 0.332, 0], ["Cl", "4c", 0.2179, 0.3288, 0.7652], ["Cl", "4c", 0.2229, 0.4792, 0.2448], ["Cl", "4c", 0.2283, 0.1882, 0.2482]], "relaxed_in": "r²SCAN+rVV10", "starting_structure": "a calculated one from the Open Quantum Materials Database"}, "ground_state": {"method": "r²SCAN+rVV10", "program": "our DFT code", "energy_above_hull_meV_per_atom": 40, "magnetic_order": "none"}, "notes_on_the_results": {"notes": ["Part of Bi 6p lies far down, among the s bands, which pull its lower mark down to −15.2 eV, and can pull its centre too, which comes out at −5.45 eV, so neither is given as a value."]}, "run_times": {"this_property": ["Our DFT code, r²SCAN+rVV10 single point with density of states (8 atoms, 5×5×5 k-mesh, 1,210-point k-mesh for the density of states): 54 s on 16 vCPUs (Intel Xeon)."]}}